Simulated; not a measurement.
{"formula": "Hf2RuRh", "space_group": "Fm-3m", "property": "Bader charges", "method": {"name": "r²SCAN, with Bader's analysis of the density", "program": "our DFT code", "known_error": "In our tests on over 100 crystals, our DFT code's and VASP's mean charges of an element differed by 0.01 e in the median, and by about 0.3 e at most, in perchlorates, where our DFT code's match a calculation with all the electrons."}, "notes": ["A Bader charge is not an oxidation state: in a salt it's usually smaller, and in an alloy it also counts how the atoms share the space.", "Our own script averages the atoms' charges, and gives any maximum of the density on a bond between two like atoms of a non-metal or metalloid to those atoms.", "Electrons between the atoms, as in an electride, count as an atom's unless the density has a maximum there.", "The values leave out spin–orbit coupling."], "values": {"mean_charges_e": {"Hf": 1.58, "Ru": -1.62, "Rh": -1.55}, "mean_basin_volumes_Å3": {"Hf": 13.1, "Ru": 21.3, "Rh": 20.6}}, "structure": {"cell": {"a": 6.481}, "sites": [["Hf", "8c", 0.25, 0.25, 0.25], ["Ru", "4a", 0, 0, 0], ["Rh", "4b", 0.5, 0.5, 0.5]], "relaxed_in": "r²SCAN", "starting_structure": "a calculated one from the Materials Project"}, "ground_state": {"method": "r²SCAN", "program": "our DFT code", "energy_above_hull_meV_per_atom": 54, "magnetic_order": "none"}, "run_times": {"this_property": ["Our DFT code, r²SCAN single point with Bader charges (4 atoms, 15×15×15 k-mesh): 35 s on 4 vCPUs (Intel Xeon)."]}}